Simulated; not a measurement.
{"formula": "Li2SrSiSe4", "space_group": "I-42m", "property": "effective masses", "method": {"name": "r²SCAN without spin–orbit coupling or phonons, as the bare bands' conductivity masses, averaged over each edge's carriers at 300 K", "program": "The DFT code and BoltzTraP2 26.3.1", "known_error": "In our tests against HSE06 with spin–orbit coupling, r²SCAN's mean masses were 8% off for the electrons of 12 semiconductors and 13% off for the holes of nine, which were mostly too light."}, "notes": ["A carrier's mass is the harmonic mean over directions.", "The distance to the next band is the least at one k-point, among the states within 0.1 eV of the edge.", "Coordinates of k are in the reciprocal axes of the conventional cell.", "The remaining notes are on the crystal's structure and ground state.", "The gap in r²SCAN is typically 20 to 30% too narrow, by our tests."], "values": {"electron_mass_mₑ": 0.42, "electron_masses_by_direction_mₑ": {"in the ab plane": 0.44, "along c": 0.37}, "electron_density_of_states_mass_mₑ": 0.41, "effective_density_of_conduction_states_at_300_K_per_cm3": 6.6e+18, "conduction_bottom_at": "zone-boundary point k = (0, 0, 1)", "distance_to_the_next_conduction_band_eV": 1.61, "hole_mass_mₑ": 0.71, "hole_masses_by_direction_mₑ": {"in the ab plane": 0.61, "along c": 1.1}, "hole_density_of_states_mass_mₑ": 0.7, "effective_density_of_valence_states_at_300_K_per_cm3": 1.5e+19, "valence_top_at": "zone-boundary point k = (0, 0, 1)", "distance_to_the_next_valence_band_eV": 0.38}, "structure": {"cell": {"a": 6.855, "c": 8.077}, "sites": [["Li", "4d", 0, 0.5, 0.25], ["Sr", "2a", 0, 0, 0], ["Si", "2b", 0, 0, 0.5], ["Se", "8i", 0.1929, 0.1929, 0.3394]], "relaxed_in": "r²SCAN", "starting_structure": "a calculated one, made by putting other elements into a structure from the Materials Project or the Crystallography Open Database and relaxing it with the learned potential PET-OMat"}, "ground_state": {"method": "r²SCAN", "program": "dft", "energy_above_hull_meV_per_atom": 0, "magnetic_order": "none"}, "run_times": {"this_property": ["r²SCAN single point with band energies, 4 runs (8 atoms, 75 k-points): from 7 s (bands at 19 k-points) to 18 s (bands at 77 k-points) on 4 vCPUs (AMD EPYC), summing to 49 s.", "r²SCAN single point with band energies, 2 runs (8 atoms, 75 k-points, bands at 320 k-points): 11 to 12 s each on 16 vCPUs (AMD EPYC).", "BoltzTraP2, band interpolation and Boltzmann transport (8 atoms, 4 bands, 177 irreducible k-points): 9 s on 4 vCPUs (Intel Xeon).", "Together these used 10 vCPU-minutes."]}}